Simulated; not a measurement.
{"formula": "LaScPt2Si2", "space_group": "P-3m1", "property": "plasma frequency and Fermi velocity", "method": {"name": "r²SCAN", "program": "The DFT code and BoltzTraP2 26.3.1", "known_error": "In our tests on 28 metals, its plasma frequencies missed the measured ones by 13% in the median and were mostly too high, most of all in the magnets Fe and FeSn, at 1.7 and 2.6 times the measured."}, "notes": ["BoltzTraP2 interpolated the bands from 211 irreducible k-points. The sums over the Fermi surface are at 300 K, without spin–orbit coupling. The plasma frequency is Drude's, unscreened. All electrons are taken to have one mean free path λ, which isn't calculated. Correlations that make electrons heavier are left out."], "structure": {"cell": {"a": 4.298, "c": 7.219}, "sites": [["La", "1a", 0, 0, 0], ["Sc", "1b", 0, 0, 0.5], ["Pt", "2d", "1/3", "2/3", 0.3085], ["Si", "2d", "1/3", "2/3", 0.6999]], "relaxed_in": "r²SCAN", "starting_structure": "a calculated one from the Alexandria database"}, "values": {"plasma_frequency_eV": 4.21, "rms_fermi_velocity_1e5_m_per_s": 6.23, "resistivity_times_mean_free_path_1e-16_ohm_m2": 18.5, "lowest_plasma_frequency_eV": 3.69, "highest_plasma_frequency_eV": 4.45, "resistivity_times_mean_free_path_along_best_axis_1e-16_ohm_m2": 18.1, "resistivity_times_mean_free_path_along_worst_axis_1e-16_ohm_m2": 19.6}, "ground_state": {"method": "r²SCAN", "program": "dft", "energy_above_hull_meV_per_atom": 9, "magnetic_order": "none"}, "notes_on_the_results": {"notes": ["The plasma frequency is 4.45 eV in the ab plane and 3.69 along c, with a root mean square of 4.21. On their own k-mesh, these sums have 0.34 states per eV and atom at the Fermi level.", "The resistivity times λ is 18.1 × 10⁻¹⁶ Ω m² in the ab plane and 19.6 along c, with a harmonic mean of 18.5."]}, "run_times": {"this_property": ["r²SCAN single point with band energies, 2 runs (6 atoms, 450 k-points): 14 s (bands at 94 k-points) and 19 s (bands at 211 k-points) on 4 vCPUs (AMD EPYC).", "r²SCAN single point with band energies (6 atoms, 450 k-points, bands at 320 k-points): 12 s on 16 vCPUs (AMD EPYC).", "BoltzTraP2, band interpolation and Boltzmann transport, 2 runs (6 atoms, 5 bands): 9 s (94 irreducible k-points) and 10 s (211 irreducible k-points) on 4 vCPUs (Intel Xeon).", "Together these used 6.7 vCPU-minutes."]}}